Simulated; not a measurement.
{"formula": "Ti5Ga3O", "space_group": "P6_3/mcm", "property": "phonon-limited electrical resistivity", "method": {"name": "An attempt at harmonic phonons and their coupling to the electrons by linear response in r²SCAN, without spin–orbit coupling, and then at the Boltzmann equation, whose result our own script scales to the converged plasma energy", "program": "dft", "known_error": "In our tests it gave 0.35 to 1.6 times the measured resistivities of 37 compounds, and typically 0.85 times."}, "notes": ["Spin fluctuations are left out, and if they are strong here they would add to the resistivity."], "caution": "Some of these results are doubtful; see the notes after them.", "values": {"resistivity_300K_microohm_cm": null}, "structure": {"cell": {"a": 7.536, "c": 5.278}, "sites": [["Ti", "4d", "1/3", "2/3", 0], ["Ti", "6g", 0.2307, 0, 0.25], ["Ga", "6g", 0.5961, 0, 0.25], ["O", "2b", 0, 0, 0]], "relaxed_in": "r²SCAN", "starting_structure": "a calculated one from the Open Quantum Materials Database"}, "ground_state": {"method": "r²SCAN", "program": "dft", "energy_above_hull_meV_per_atom": 0, "magnetic_order": "antiferromagnetic", "kind_of_order_is_decided_in_this_method": false}, "notes_on_the_results": {"notes": ["No value is given. The ground state has moments, which a run in PBEsol didn't keep, and this calculation is of the crystal without them.", "The run's numbers follow all the same. They may be far off.", "The DFT code relaxed the crystal again in r²SCAN, where its volume is 0.1% smaller. Linear response gave its harmonic phonons and their coupling to the electrons, on a mesh that stands for a supercell 15 Å wide. The electrons' smearing of 0.4 eV, with which the phonons were calculated, can hide a weak charge-density wave. For the sums over the Fermi surface, the phonons and their coupling were interpolated onto a much denser mesh.", "By the Boltzmann equation, phonons give a perfect crystal 131 μΩ cm at 300 K, as the inverse of its mean conductivity. It is 169 in the plane of a and b, and 90.4 along c.", "Carriers, in r²SCAN: a plasma energy of 2.18 eV, 0.64 states per eV per atom at the Fermi level, and a root mean square speed of 0.20 × 10⁶ m/s. The plasma energy is a root mean square over directions. It is 1.94 in the plane of a and b, and 2.61 along c.", "Scattering: λ = 0.67, and λ_tr = 0.66 with each collision counted by how much it turns the current. Half of λ_tr comes from phonons under 15.7 meV. The lifetime, by Drude's formula, is 7.84 fs.", "In μΩ cm, the resistivity is 1207 λ_tr over the square of the plasma energy in eV, times 0.94 for how fully 300 K excites the phonons, and times 0.84 for the rest: the current favours the states that scatter least, and the bands change within kT of the Fermi level. With only the temperature and the phonons' excitation changed, as in Ziman's formula, it rises by 0.371% per K at 300 K, and falls to 20.1 μΩ cm at 77 K, where that formula errs high. Half of the resistivity at 77 K comes from phonons under 10.5 meV.", "The mean free path, weighted by the current, is 2.13 nm. That is so short that a real crystal's resistivity would begin to saturate, below this value. A square wire 8 nm wide along c, the best of three directions at right angles, would have 105 μΩ cm, if its walls scatter every electron diffusely. Wires in other directions may differ: in our two tests on cubic metals, they gave up to 7% more in NiAl, and about twice as much in ReO₃.", "By Drude's formula, the resistivity is scaled from the plasma energy on the Fermi surface's mesh to the converged one. The mean free path isn't scaled, and its change with the mesh isn't given. With an eighth of the points on the mesh for the Fermi surface, the resistivity comes out 1% lower, and the wire's differs by 2%. The full mesh's density of states is within 3% of the converged one. The phonons' own mesh wasn't refined. At q = (0, 0, 0.5) and q = (0.5, 0, 0.5) in the reciprocal axes of the cell that is given, where a distortion would double the primitive cell, the phonons are merely interpolated, so an instability there could be missed.", "The remaining notes are on the crystal's structure and ground state.", "The magnetic order is undecided, since the lowest states are too close to rank with confidence. DFT often gives a metal weak moments that the real one lacks, so this one's may not be real."]}, "run_times": {"this_property": ["r²SCAN single point, 2 runs (18 atoms): 8 s (45 k-points) and 35 s (490 k-points) on 4 vCPUs (Intel Xeon 6975P-C).", "r²SCAN relaxation (18 atoms, 175 k-points, 4 steps): 26 s on 4 vCPUs (Intel Xeon Platinum 8488C).", "r²SCAN DFPT electron–phonon coupling with its ground state, Boltzmann resistivity and Eliashberg equations (18 atoms, 96 k-points, 12-point q-mesh, 2,592-point fine k- and q-mesh): 20 min on 60 vCPUs (Intel Xeon).", "Together these used 20 vCPU-hours."]}}